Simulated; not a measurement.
{"formula": "BaCaAuSb", "space_group": "F-43m", "property": "refractive index and optical absorption", "method": {"name": "r²SCAN+rVV10 by independent particles, moved to HSE06's gap, without excitons, local fields, phonons or spin–orbit coupling", "program": "dft", "known_error": "In our tests on 54 crystals with direct gaps over 1.2 eV, it missed the refractive index measured below the gap by 3% on average, while Abbe numbers were about a quarter too high, and absorption near the edge was often only half the measured."}, "notes": ["The remaining notes are on the crystal's structure and ground state.", "Without spin–orbit coupling, a narrow gap in r²SCAN+rVV10 of a compound of Sb, Te, Hg or Tl can be too wide as well as too narrow."], "caution": "Some of these results are doubtful; see the notes after them.", "structure": {"cell": {"a": 7.86}, "sites": [["Ba", "4a", 0, 0, 0], ["Ca", "4b", 0.5, 0.5, 0.5], ["Au", "4c", 0.25, 0.25, 0.25], ["Sb", "4d", 0.75, 0.75, 0.75]], "relaxed_in": "r²SCAN+rVV10", "starting_structure": "a calculated one from the Alexandria database"}, "values": {"refractive_index_at_long_wavelengths": 4.36, "electronic_permittivity": 19.0, "refractive_index_at_589_nm": 3.21, "abbe_number": null, "onset_of_direct_absorption_at_1_per_μm_eV": 1.27, "onset_above_band_gap_eV": 0.47, "onset_of_direct_absorption_at_10_per_μm_eV": 1.27, "direct_absorption_at_589_nm_per_μm": 38, "efficiency_of_an_ideal_solar_cell_0.5_μm_thick_by_direct_absorption_percent": 17.0}, "ground_state": {"method": "r²SCAN+rVV10", "program": "dft", "energy_above_hull_meV_per_atom": 87, "magnetic_order": "none"}, "notes_on_the_results": {"notes": ["Every transition is moved up by 0.12 eV, which makes the least direct gap 1.27 eV, as in HSE06. The band gap in HSE06 is 0.80 eV, and without phonons nothing is absorbed between the two.", "The transition across r²SCAN+rVV10's least direct gap, at L, is allowed: its Kane energy 2|p|²/m is 6.34 eV, as a mean over polarisations. That is summed over the 2 transitions within about 0.03 eV of the lowest.", "Up to 8 eV, the mean ε₂, smoothed by 0.1 eV, has peaks of 44 at 1.4 eV, 17 at 2.9 eV and 8.9 at 5.6 eV.", "Light of 589 nm lies above the direct gap, so the index there is the real part of a complex one, which we haven't tested and which can change fast with the wavelength. The index rises by 0.3233 from 656 to 486 nm, for an Abbe number of 6.9, which doesn't count, since the crystal absorbs at or near those wavelengths.", "Sunlight (AM1.5G) offers 54.8 mA/cm² above the band gap of 0.80 eV, of which a film 500 nm thick on a mirror, with no reflection at its front, absorbs 36.8 by direct transitions. With only the radiative loss of a perfect absorber with that gap, a film's efficiency would be 17.0%. With so indirect a gap a real film also absorbs with a phonon's help, as silicon does, and could be far more efficient.", "Spin–orbit coupling, which is left out, narrows the least direct gap by 0.29 eV, and may move the onsets by as much. A solar cell's efficiency could be far from this one.", "The onsets share the error of HSE06's gap. In our tests on 27 semiconductors to which it gave under 1 eV, HSE06 missed the measured gap by 0.2 eV on average."]}, "run_times": {"this_property": ["HSE06 single point with band energies (4 atoms, 5×5×5 k-mesh, bands at 4 k-points): 17 s on 16 vCPUs (AMD EPYC).", "r²SCAN+rVV10 single point with independent-particle optics (4 atoms, 7×7×7 k-mesh, 59 bands, k·p interpolation between the k-points): 21 s on 4 vCPUs (AMD EPYC).", "r²SCAN+rVV10 single point with independent-particle optics (4 atoms, 7×7×7 k-mesh, 1 k-point for the optics, 18 empty bands): 13 s on 4 vCPUs (AMD EPYC).", "Together these used 6.8 vCPU-minutes."]}}